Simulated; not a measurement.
{"stack_from_the_bottom_up": "Ru(0001) | 3 atomic planes of Ta-terminated rock-salt TaN(111) | RuAl(110)", "subject": "The electrical resistance and the adhesion of a thin crystalline layer between two conductors, as at the floor of a via in a chip's wiring.", "series": ["Ru(0001) | 3 atomic planes of Ta-terminated rock-salt TaN(111) | another conductor (what changes is that conductor, and with it the match of the lattices)", "RuAl(110) | 3 atomic planes of Ta-terminated rock-salt TaN(111) | another conductor (what changes is that conductor, and with it the match of the lattices)"], "method": {"structure": "Plane-wave PAW r²SCAN in our DFT code, at 0 K, with a smooth cutoff centred on 510 eV and no spin–orbit coupling. The slab has 263 atoms and 136 Å², with vacuum beyond it and a dipole correction. Its crystals share one plane lattice, at which each bulk was relaxed along the normal. Each lead's outer planes keep that bulk's spacing, and the upper ones move as one block. The rest was relaxed with 8 k-points in the plane and 0.2 eV of Gaussian smearing, without spin.", "search": "The learned potentials PET-MAD-XS and PET-MAD proposed forms, in 360 relaxations and short anneals. Those varied each crystal's translation and twin, and the number of each lead's atoms at its face (by whole formula units), which come from or go to its bulk. 2 of 2 independent searches ended within 0.01 J/m² of PET-MAD's lowest. r²SCAN relaxed 6 forms, and the lowest that kept both leads' crystals whole is given. The faces, their terminations and orientation, and the repeat were chosen, and not searched. The interfaces were kept sharp, so mixing and reaction weren't tried. A separate search, which let N move, follows the structure.", "resistance": "Landauer transmission at zero bias between two semi-infinite perfect crystals, from plane-wave PAW DFT in our DFT code, in r²SCAN, PBEsol and LAK (the meta-GGA of Lebeda, Aschebrock and Kümmel), all on one structure. The junction's potential comes from a slab of 478 atoms, with about 15 Å or more of each crystal, k-points that span 38 Å or more, a Gaussian smearing of 0.1 eV and no search for lower electronic states. Each crystal's potential comes from a bulk run of its own. The plane waves fade out smoothly around 510 eV in r²SCAN, 480 eV in PBEsol and 570 eV in LAK. The conductance per area, G, is averaged over the electrons' energies at 300 K, with the atoms at rest, and is summed over 52 inequivalent k-points in r²SCAN, on a fixed mesh of 10×10. With G₁ and G₂ the perfect crystals' ballistic conductances, the specific resistance is 1/G − (1/G₁ + 1/G₂)/2, a formula that takes the arriving electrons' directions to be randomised. 1 fΩ m² is 10⁻¹⁵ Ω m².", "adhesion": "The work of adhesion parts two materials. A bare lead is left with a perfect, pure face, for which any atoms come from or go to its bulk, and a film stays on its other side. Each half keeps the stack's plane lattice, and was shaken and relaxed by r²SCAN, with no search for reconstructions. The energies are single points with 12 k-points and 0.15 eV of smearing, extrapolated to none, each with a search for lower electronic states, which tries other magnetic orders in r²SCAN only. PBEsol and RPBE use r²SCAN's structures, scaled evenly to their own mean volume of the two leads."}, "checks_and_errors": {"resistance": "This method missed its lab check. On sharp joins of 27 pairs of elemental metals, the main method differed from the resistances measured in cold, mostly sputtered multilayers by a factor of 1.8 on average, with 16 too high, and several off by over threefold. A magnet counted by a quarter of the sum of its two spins' resistances. Without the 4 pairs that mix most in those samples the mean factor was 1.6. Where two pairs' measurements differ by over 75%, it ordered them rightly 83% of the time. Through a layer of h-BN it was many orders of magnitude under the one measurement, whose transferred sheet may not have been in clean contact. We found no usable measurement for a conducting liner, a residue or a compound's join. As a second code, SIESTA with TBtrans repeated 88 of our smaller junctions in PBEsol, on the same structures and by the same formula. Of those, 53 had a liner or residue, and 81 were drawn at random. It gave no result on 2 more. It hadn't finished 2 more. Our DFT code's whole resistance differed from SIESTA's by a median 1.9%, and by at most 17%.", "adhesion": "Works of adhesion missed our lab check, on 12 similar pairs, nearly all with Cu. Clean cells at 0 K differed from the measurements, most of which were made hot, by 99% of their size on average (10 too high).", "our_tests_of_these_stacks": "In 12 stacks, longer leads with refined k-points moved the resistance by under 4%, but by 9% through graphene. In eight, denser k-points moved the work by under 1%. Relaxing 4 Å more of each lead moved the work by up to 3%, and the resistance by up to 4% in six joins and by 5, 9 and 21% through three crystalline films. In 11 such stacks drawn at random, a search of twice the effort from another seed found a form over 0.01 J/m² lower once, by 0.08 J/m². The match matters more: Mo(001) | TiN(001) | Mo(001) had about three times the resistance and twice the adhesion with Mo[100] along TiN[110], atom for atom, as with their cube axes aligned, at 8:9 cells. ", "limits": "The film has no vacancies or grain boundaries, and its atoms are at rest, so it lacks a real film's own resistivity, and its resistance needn't rise with its thickness. A real liner is often amorphous, off its formula or oxidised. A small repeat has no widely spaced misfit dislocations, and fixes the crystals' orientation and strain. The given work keeps TaN's Ta face ideal, both in the stack and bare, though the bare face is only a local minimum. "}, "layers_in_r²SCAN": {"lower Ru": {"crystal": "hcp", "surface_cells": 21, "principal_strains_in_the_plane_percent": [2.7, -0.6], "strain_along_the_normal_percent": -0.5}, "TaN": {"crystal": "rock salt", "surface_cells": 16, "principal_strains_in_the_plane_percent": [2.3, -1.0], "height_from_its_lowest_atom_to_its_highest_A": 2.65, "mean_and_largest_distance_of_an_atom_from_its_crystal's_site_A": [0.12, 0.24], "least_angle_between_its_closest_rows_of_metal_atoms_and_those_of_the_crystal_below_deg": 11}, "upper RuAl": {"crystal": "CsCl type", "surface_cells": 11, "principal_strains_in_the_plane_percent": [0.6, -2.6], "strain_along_the_normal_percent": 0.6, "least_angle_between_its_closest_rows_of_metal_atoms_and_those_of_the_crystal_below_deg": 11}, "atoms_added_to_the_lower_and_the_upper_lead's_perfect_face": [0, 0]}, "resistance": {"by_method": {"r²SCAN": {"specific_resistance_fOhm_m2": 1.89, "conductance_per_fOhm_m2": 0.3911, "perfect_crystal's_ballistic_conductance_per_fOhm_m2": {"lower Ru": 1.67, "upper RuAl": 1.36}, "percent_of_channels_reflected": {"lower Ru": 76.6, "upper RuAl": 71.2}, "percent_that_must_reflect_for_want_of_a_channel_at_the_same_wavevector_of_this_cell": {"lower Ru": 19.0, "upper RuAl": 0.0}, "change_in_the_resistance_on_every_other_k_point_percent": 0.0}, "PBEsol": {"specific_resistance_fOhm_m2": 1.81, "conductance_per_fOhm_m2": 0.4034, "perfect_crystal's_ballistic_conductance_per_fOhm_m2": {"lower Ru": 1.66, "upper RuAl": 1.37}, "percent_of_channels_reflected": {"lower Ru": 75.7, "upper RuAl": 70.5}, "percent_that_must_reflect_for_want_of_a_channel_at_the_same_wavevector_of_this_cell": {"lower Ru": 18.0, "upper RuAl": 0.0}, "change_in_the_resistance_on_every_other_k_point_percent": 0.2}, "LAK": {"specific_resistance_fOhm_m2": 1.98, "conductance_per_fOhm_m2": 0.3778, "perfect_crystal's_ballistic_conductance_per_fOhm_m2": {"lower Ru": 1.68, "upper RuAl": 1.35}, "percent_of_channels_reflected": {"lower Ru": 77.5, "upper RuAl": 72.0}, "percent_that_must_reflect_for_want_of_a_channel_at_the_same_wavevector_of_this_cell": {"lower Ru": 20.0, "upper RuAl": 0.0}, "change_in_the_resistance_on_every_other_k_point_percent": -0.1}}, "range_across_methods_as_percent_of_their_mean": 8.8, "what_it_adds_to_a_via_of_10_by_10_nm_in_r²SCAN_ohm": 18.9}, "adhesion": {"lower Ru | TaN": {"work_of_adhesion_J_m2": {"r²SCAN": 5.74, "PBEsol": 5.88, "RPBE": 4.94}, "work_functions_of_the_parted_faces_in_r²SCAN_eV": {"lower half": 4.92, "upper half": 4.92}}, "TaN | upper RuAl": {"work_of_adhesion_J_m2": {"r²SCAN": 5.1, "PBEsol": 5.21, "RPBE": 4.39}, "work_functions_of_the_parted_faces_in_r²SCAN_eV": {"lower half": 4.94, "upper half": 4.82}}}, "other_low_forms": [{"r²SCAN_energy_over_the_given_form_J_m2": 0.004, "r²SCAN_specific_resistance_fOhm_m2": 1.91}], "with_copper_for_comparison": {"Cu(111) | 3 atomic planes of Ta-terminated rock-salt TaN(111) | Cu(111)": {"specific_resistance_fOhm_m2": {"r²SCAN": 0.995, "PBEsol": 1.0, "LAK": 0.983}, "work_of_adhesion_J_m2": {"r²SCAN": 4.01, "PBEsol": 4.2, "RPBE": 3.21}, "notes": ["These values are for the TaN's ideal Ta face. The lowest form that we found with N moved out from beneath such a face (1 N at the lower face, where each plane has 9 sites) is 0.08 J/m² higher in r²SCAN (2% of that interface's work)."]}}, "bonds_and_charges_in_r²SCAN": {"lower Ru | TaN": {"spacing_of_the_two_first_layers_A": 2.21, "their_ranges_of_heights_A": [0.42, 0.17], "pairs_of_the_two_materials": {"Ru-N": {"shortest_A": 3.45}, "Ru-Ta": {"shortest_A": 2.43, "within_3.48_A": {"per_nm2": 42.7, "mean_A": 2.86}}}, "atoms_at_the_interface": {"lower Ru": {"Ru": {"atoms": 21, "mean_bader_charge_e": -0.38, "mean_hirshfeld_moment_muB": 0.0}}, "TaN": {"Ta": {"atoms": 16, "mean_bader_charge_e": 1.42, "mean_hirshfeld_moment_muB": 0.0}}}}, "TaN | upper RuAl": {"spacing_of_the_two_first_layers_A": 2.32, "their_ranges_of_heights_A": [0.2, 0.61], "pairs_of_the_two_materials": {"N-Al": {"shortest_A": 3.66}, "N-Ru": {"shortest_A": 3.45}, "Ta-Al": {"shortest_A": 2.64, "within_3.19_A": {"per_nm2": 15.5, "mean_A": 2.92}}, "Ta-Ru": {"shortest_A": 2.38, "within_3.48_A": {"per_nm2": 22.1, "mean_A": 2.84}}}, "atoms_at_the_interface": {"TaN": {"Ta": {"atoms": 16, "mean_bader_charge_e": 1.25, "mean_hirshfeld_moment_muB": 0.0}}, "upper RuAl": {"Ru": {"atoms": 11, "mean_bader_charge_e": -2.0, "mean_hirshfeld_moment_muB": 0.0}, "Al": {"atoms": 11, "mean_bader_charge_e": 1.92, "mean_hirshfeld_moment_muB": 0.0}}}}, "the leads' deeper relaxed planes": {"lower Ru": {"Ru": {"atoms": 42, "mean_bader_charge_e": 0.0, "mean_hirshfeld_moment_muB": 0.0}}, "upper RuAl": {"Ru": {"atoms": 22, "mean_bader_charge_e": -2.3, "mean_hirshfeld_moment_muB": 0.0}, "Al": {"atoms": 22, "mean_bader_charge_e": 2.12, "mean_hirshfeld_moment_muB": 0.0}}}, "net_bader_charge_e_per_nm2": {"lower Ru": -5.9, "TaN": 9.6, "upper RuAl": -3.7}}, "notes": ["These values are for the TaN's ideal Ta face. The lowest form that we found with N moved out from beneath such a face (1 N at the upper face, where each plane has 16 sites) is 0.03 J/m² higher in r²SCAN (0.6% of that interface's work).", "r²SCAN found moments of up to 0.3 μB in the stack, 0.3 μB in the upper half of cut 1 and 0.4 μB in the upper half of cut 2, counting the slab's far faces. The other methods' single points lost them, so those moments may be an artefact of r²SCAN."], "structure": {"about": "The relaxed slab. Its first 42 atoms and its next 44 are perfect crystal, which the lower and the upper lead continue.", "cell_A": [[12.5244, 0.0, 0.0], [-5.9106, 10.8352, 0.0], [0.0, 0.0, 38.0]], "atoms_A": [["Ru", -0.005, 0.003, 8.619], ["Ru", -0.816, 2.583, 8.619], ["Ru", -1.627, 5.163, 8.619], ["Ru", -2.437, 7.742, 8.619], ["Ru", -3.248, 10.322, 8.619], ["Ru", 1.851, 2.067, 8.619], ["Ru", 1.041, 4.647, 8.619], ["Ru", 0.23, 7.227, 8.619], ["Ru", -0.581, 9.806, 8.619], ["Ru", 4.518, 1.551, 8.619], ["Ru", 3.708, 4.131, 8.619], ["Ru", 2.897, 6.711, 8.619], ["Ru", 2.086, 9.29, 8.619], ["Ru", 7.186, 1.035, 8.619], ["Ru", 6.375, 3.615, 8.619], ["Ru", 5.564, 6.195, 8.619], ["Ru", 4.753, 8.774, 8.619], ["Ru", 9.853, 0.519, 8.619], ["Ru", 9.042, 3.099, 8.619], ["Ru", 8.231, 5.679, 8.619], ["Ru", 7.42, 8.258, 8.619], ["Ru", -4.747, 9.8, 6.5], ["Ru", 0.353, 1.545, 6.5], ["Ru", -0.458, 4.125, 6.5], ["Ru", -1.269, 6.704, 6.5], ["Ru", -2.08, 9.284, 6.5], ["Ru", 3.02, 1.029, 6.5], ["Ru", 2.209, 3.609, 6.5], ["Ru", 1.398, 6.188, 6.5], ["Ru", 0.588, 8.768, 6.5], ["Ru", 5.687, 0.513, 6.5], ["Ru", 4.876, 3.093, 6.5], ["Ru", 4.066, 5.672, 6.5], ["Ru", 3.255, 8.252, 6.5], ["Ru", 8.354, -0.003, 6.5], ["Ru", 7.543, 2.577, 6.5], ["Ru", 6.733, 5.157, 6.5], ["Ru", 5.922, 7.736, 6.5], ["Ru", 5.111, 10.316, 6.5], ["Ru", 10.21, 2.061, 6.5], ["Ru", 9.4, 4.641, 6.5], ["Ru", -3.936, 7.22, 6.5], ["Ru", 2.41, 4.003, 28.409], ["Ru", 1.144, 0.063, 28.409], ["Ru", 6.491, 6.959, 28.409], ["Ru", 5.225, 3.018, 28.409], ["Ru", -1.952, 9.914, 28.409], ["Ru", -3.218, 5.974, 28.409], ["Ru", 8.039, 2.033, 28.409], ["Ru", 0.862, 8.929, 28.409], ["Ru", -0.404, 4.988, 28.409], ["Ru", 10.854, 1.048, 28.409], ["Ru", 3.677, 7.944, 28.409], ["Al", 0.37, 2.526, 28.409], ["Al", 5.717, 9.421, 28.409], ["Al", 4.451, 5.481, 28.409], ["Al", 3.185, 1.541, 28.409], ["Al", -3.993, 8.436, 28.409], ["Al", 7.265, 4.496, 28.409], ["Al", 5.999, 0.556, 28.409], ["Al", -1.178, 7.451, 28.409], ["Al", 10.08, 3.511, 28.409], ["Al", 2.903, 10.406, 28.409], ["Al", 1.636, 6.466, 28.409], ["Ru", 1.777, 2.033, 30.531], ["Ru", 7.125, 8.929, 30.531], ["Ru", 5.858, 4.988, 30.531], ["Ru", 4.592, 1.048, 30.531], ["Ru", -2.585, 7.944, 30.531], ["Ru", 8.673, 4.003, 30.531], ["Ru", 7.406, 0.063, 30.531], ["Ru", 0.229, 6.959, 30.531], ["Ru", -1.037, 3.018, 30.531], ["Ru", 4.31, 9.914, 30.531], ["Ru", 3.044, 5.974, 30.531], ["Al", -0.263, 0.556, 30.531], ["Al", 5.084, 7.451, 30.531], ["Al", 3.818, 3.511, 30.531], ["Al", -3.359, 10.406, 30.531], ["Al", 7.899, 6.466, 30.531], ["Al", 6.632, 2.526, 30.531], ["Al", -0.545, 9.421, 30.531], ["Al", -1.811, 5.481, 30.531], ["Al", 9.447, 1.541, 30.531], ["Al", 2.27, 8.436, 30.531], ["Al", 1.003, 4.496, 30.531], ["Ru", -4.874, 9.698, 14.932], ["Ru", 0.42, 1.391, 14.954], ["Ru", -0.35, 4.109, 15.037], ["Ru", -1.254, 6.717, 15.106], ["Ru", -2.197, 9.248, 15.055], ["Ru", 3.074, 0.994, 15.042], ["Ru", 2.239, 3.532, 15.035], ["Ru", 1.429, 6.288, 15.041], ["Ru", 0.545, 8.858, 15.038], ["Ru", 5.793, 0.603, 15.009], ["Ru", 4.881, 3.099, 15.106], ["Ru", 4.011, 5.699, 15.025], ["Ru", 3.226, 8.367, 14.894], ["Ru", 8.479, 0.127, 14.911], ["Ru", 7.602, 2.603, 15.004], ["Ru", 6.66, 5.165, 15.01], ["Ru", 5.763, 7.738, 14.926], ["Ru", 5.099, 10.278, 14.69], ["Ru", 10.377, 1.975, 14.911], ["Ru", 9.491, 4.562, 15.029], ["Ru", 8.558, 7.139, 15.052], ["Ru", -5.888, 10.812, 12.749], ["Ru", -0.748, 2.603, 12.82], ["Ru", -1.591, 5.17, 12.879], ["Ru", -2.446, 7.716, 12.881], ["Ru", -3.268, 10.285, 12.856], ["Ru", 1.878, 2.044, 12.865], ["Ru", 1.059, 4.669, 12.882], ["Ru", 0.213, 7.25, 12.878], ["Ru", -0.614, 9.813, 12.879], ["Ru", 4.535, 1.558, 12.885], ["Ru", 3.706, 4.129, 12.891], ["Ru", 2.868, 6.741, 12.845], ["Ru", 2.043, 9.33, 12.803], ["Ru", 7.21, 1.067, 12.837], ["Ru", 6.383, 3.622, 12.879], ["Ru", 5.544, 6.18, 12.847], ["Ru", 4.709, 8.743, 12.728], ["Ru", 9.866, 0.55, 12.729], ["Ru", 9.094, 3.109, 12.836], ["Ru", 8.249, 5.654, 12.877], ["Ru", 7.408, 8.2, 12.822], ["Ru", -4.732, 9.774, 10.719], ["Ru", 0.381, 1.557, 10.719], ["Ru", -0.439, 4.138, 10.738], ["Ru", -1.264, 6.708, 10.75], ["Ru", -2.086, 9.275, 10.749], ["Ru", 3.032, 1.025, 10.75], ["Ru", 2.22, 3.614, 10.752], ["Ru", 1.392, 6.197, 10.744], ["Ru", 0.566, 8.772, 10.741], ["Ru", 5.678, 0.518, 10.748], ["Ru", 4.881, 3.093, 10.769], ["Ru", 4.055, 5.667, 10.75], ["Ru", 3.221, 8.249, 10.711], ["Ru", 8.338, 0.004, 10.71], ["Ru", 7.556, 2.591, 10.744], ["Ru", 6.738, 5.145, 10.744], ["Ru", 5.927, 7.711, 10.715], ["Ru", 5.114, 10.31, 10.69], ["Ru", 10.242, 2.088, 10.714], ["Ru", 9.417, 4.646, 10.743], ["Ru", -3.927, 7.203, 10.741], ["Ta", 5.231, 10.491, 17.111], ["Ta", 1.993, 10.173, 17.166], ["Ta", -1.041, 10.285, 17.15], ["Ta", -4.119, 10.473, 17.187], ["Ta", 0.077, 2.345, 17.212], ["Ta", 9.455, 2.307, 17.149], ["Ta", 6.415, 2.25, 17.236], ["Ta", 3.343, 2.287, 17.282], ["Ta", 1.802, 4.916, 17.203], ["Ta", -1.321, 4.997, 17.227], ["Ta", 8.146, 5.05, 17.159], ["Ta", 5.038, 4.975, 17.26], ["Ta", 3.529, 7.539, 17.229], ["Ta", 0.37, 7.58, 17.246], ["Ta", -2.66, 7.711, 17.255], ["Ta", 6.859, 7.784, 17.152], ["N", 11.128, 1.376, 18.496], ["N", 7.929, 1.201, 18.349], ["N", 4.863, 1.258, 18.39], ["N", 1.662, 1.457, 18.431], ["N", 0.15, 4.024, 18.555], ["N", 9.567, 4.053, 18.438], ["N", 6.615, 4.085, 18.455], ["N", 3.423, 4.086, 18.431], ["N", 1.988, 6.744, 18.534], ["N", -1.171, 6.707, 18.581], ["N", 8.22, 6.832, 18.486], ["N", 5.219, 6.846, 18.35], ["N", 3.683, 9.462, 18.301], ["N", 0.47, 9.439, 18.559], ["N", -2.616, 9.566, 18.528], ["N", 6.765, 9.594, 18.389], ["Ta", 0.236, 0.473, 19.752], ["Ta", 9.521, 0.378, 19.578], ["Ta", 6.369, 0.444, 19.762], ["Ta", 3.266, 0.576, 19.681], ["Ta", 1.821, 3.226, 19.742], ["Ta", -1.521, 3.157, 19.745], ["Ta", 8.045, 3.026, 19.669], ["Ta", 5.014, 3.119, 19.634], ["Ta", 3.647, 5.822, 19.716], ["Ta", 0.473, 5.833, 19.731], ["Ta", -2.854, 5.87, 19.619], ["Ta", 6.614, 5.884, 19.687], ["Ta", 5.246, 8.643, 19.566], ["Ta", 2.136, 8.59, 19.706], ["Ta", -1.119, 8.475, 19.683], ["Ta", -4.176, 8.642, 19.727], ["Ru", 4.301, 9.92, 21.732], ["Ru", 2.85, 6.037, 21.982], ["Ru", 1.789, 1.912, 21.886], ["Ru", 6.983, 8.876, 21.835], ["Ru", 5.756, 4.974, 21.843], ["Ru", 4.619, 1.019, 21.827], ["Ru", -2.599, 7.964, 21.808], ["Ru", 8.756, 4.082, 21.8], ["Ru", 7.555, 0.087, 21.879], ["Ru", 0.21, 7.109, 21.861], ["Ru", -0.856, 2.917, 22.021], ["Al", 2.277, 8.489, 22.342], ["Al", 0.992, 4.487, 22.189], ["Al", -0.268, 0.478, 22.346], ["Al", 4.988, 7.371, 22.082], ["Al", 3.736, 3.496, 22.084], ["Al", -3.449, 10.327, 22.121], ["Al", 7.929, 6.463, 22.113], ["Al", 6.615, 2.541, 22.067], ["Al", -0.483, 9.513, 22.178], ["Al", -1.683, 5.472, 22.105], ["Al", 9.501, 1.653, 22.088], ["Ru", 3.693, 7.925, 24.199], ["Ru", 2.416, 3.99, 24.155], ["Ru", 1.162, -0.001, 24.234], ["Ru", 6.476, 6.946, 24.112], ["Ru", 5.218, 3.015, 24.131], ["Ru", -1.963, 9.918, 24.137], ["Ru", -3.2, 5.977, 24.142], ["Ru", 8.046, 2.062, 24.109], ["Ru", 0.849, 8.981, 24.231], ["Ru", -0.402, 4.999, 24.168], ["Ru", 10.827, 1.054, 24.193], ["Al", 1.594, 6.497, 24.24], ["Al", 0.418, 2.484, 24.255], ["Al", 5.696, 9.406, 24.185], ["Al", 4.44, 5.467, 24.152], ["Al", 3.191, 1.527, 24.14], ["Al", -3.996, 8.399, 24.13], ["Al", 7.262, 4.505, 24.107], ["Al", 6.007, 0.587, 24.144], ["Al", -1.184, 7.471, 24.145], ["Al", 10.087, 3.526, 24.147], ["Al", 2.922, 10.416, 24.198], ["Ru", 3.048, 5.968, 26.296], ["Ru", 1.794, 2.016, 26.305], ["Ru", 7.131, 8.916, 26.294], ["Ru", 5.861, 4.979, 26.277], ["Ru", 4.596, 1.06, 26.284], ["Ru", -2.59, 7.938, 26.286], ["Ru", 8.669, 4.015, 26.276], ["Ru", 7.401, 0.08, 26.295], ["Ru", 0.215, 6.972, 26.303], ["Ru", -1.043, 3.022, 26.293], ["Ru", 4.311, 9.909, 26.301], ["Al", 1.006, 4.493, 26.305], ["Al", -0.271, 0.557, 26.322], ["Al", 5.101, 7.437, 26.307], ["Al", 3.819, 3.512, 26.293], ["Al", -3.334, 10.392, 26.324], ["Al", 7.89, 6.463, 26.276], ["Al", 6.639, 2.533, 26.277], ["Al", -0.568, 9.438, 26.316], ["Al", -1.811, 5.481, 26.302], ["Al", 9.43, 1.555, 26.304], ["Al", 2.273, 8.436, 26.325]]}, "forms_with_N_moved_into_an_interface": {"method": "A separate search moved N from the plane just beneath either Ta face into the interface, and left vacancies. An N counts as moved if it ends beyond the outer Ta plane's mean height. In 360 relaxations, the learned potentials PET-MAD-XS and PET-MAD varied how many moved, their places and the crystals' translation. r²SCAN relaxed their lowest form for 2 counts of moved N. The share between the two faces is the potentials' choice, and an energy covers both. N wasn't taken from deeper planes or dissolved in a neighbour, so a lower form may well exist, and no barrier was calculated. The single points, transmissions and partings are made as for the given form, and the last two only where this one is lower.", "r²SCAN_energy_over_the_lowest_ideal_form_on_the_relaxations'_k_points_J_m2": {"0 N at the lower face and 1 at the upper": 0.03, "0 N at the lower face and 2 at the upper": 0.13}, "the_lowest": {"form": "At TaN | upper RuAl, 1 N, for a plane's 16, lies 1.0 Å beyond the mean height of the TaN's outer Ta plane, and 2.0 Å from the nearest atom (Al) of the other material.", "single_point_energy_over_the_given_form_J_m2": {"r²SCAN": 0.03, "PBEsol": 0.06, "RPBE": 0.04}, "notes": ["r²SCAN gives this form or the given one moments, in separate searches, so part of their difference may be one of magnetic state."]}}, "run_times": ["r²SCAN relaxation of a bulk crystal, in our DFT code, 2 runs (2 atoms): 6 to 8 s each on 8 vCPUs (AMD EPYC).", "r²SCAN relaxation of a bulk crystal, in our DFT code (2 atoms): 8 s on 16 vCPUs (AMD EPYC).", "r²SCAN relaxation of the bulk crystals on their common plane lattice, in our DFT code (2 atoms): 118 s on 16 vCPUs (Intel Xeon).", "search for the stack's forms with the learned potentials PET-MAD-XS and PET-MAD, 2 runs (263 atoms): 1,301 to 1,907 s each on 16 vCPUs (AMD EPYC, Intel Xeon).", "r²SCAN relaxation of the stack, in our DFT code, 8 runs (261 to 263 atoms): 97 to 450 s each on one H100.", "r²SCAN single point of a strained bulk crystal, in our DFT code, 2 runs (2 atoms): 86 to 100 s each on 16 vCPUs (AMD EPYC, Intel Xeon).", "r²SCAN single point, in our DFT code, 7 runs (105 to 263 atoms): 66 to 482 s each on one H100.", "r²SCAN relaxation of one of the parted halves, in our DFT code, 3 runs (110 to 158 atoms): 14 to 51 s each on one H100.", "r²SCAN relaxation of one of the parted halves, in our DFT code (105 atoms): 284 s on 16 vCPUs (Intel Xeon).", "r²SCAN single point, in our DFT code, in which at least one calculation stopped for want of memory: 1,690 s on 16 vCPUs (Intel Xeon).", "PBEsol relaxation of a bulk crystal, in our DFT code (2 atoms): 10 s on 8 vCPUs (AMD EPYC).", "PBEsol relaxation of a bulk crystal, in our DFT code (2 atoms): 12 s on 16 vCPUs (AMD EPYC).", "PBEsol single point, in our DFT code, in which at least one calculation stopped for want of memory: 294 s on 16 vCPUs (Intel Xeon).", "PBEsol single point, in our DFT code, 6 runs (105 to 263 atoms): 24 to 82 s each on one H100.", "RPBE relaxation of a bulk crystal, in our DFT code (2 atoms): 10 s on 8 vCPUs (AMD EPYC).", "RPBE relaxation of a bulk crystal, in our DFT code (2 atoms): 10 s on 16 vCPUs (AMD EPYC).", "RPBE single point, in our DFT code, in which at least one calculation stopped for want of memory: 218 s on 16 vCPUs (AMD EPYC).", "RPBE single point, in our DFT code, 6 runs (105 to 263 atoms): 23 to 89 s each on one H100.", "r²SCAN transmission in our DFT code, 2 runs (478 atoms): 818 to 836 s each on one H100.", "PBEsol transmission in our DFT code (478 atoms): 723 s on one H100.", "LAK transmission in our DFT code (478 atoms): 1,105 s on one H100.", "search for forms with N moved into an interface with the learned potentials PET-MAD-XS and PET-MAD (263 atoms): 1,769 s on 16 vCPUs (AMD EPYC)."]}